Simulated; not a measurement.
{"formula": "Co2Si", "space_group": "Pbcm", "property": "plasma frequency and Fermi velocity", "method": {"name": "r²SCAN", "program": "The DFT code and BoltzTraP2 26.3.1", "known_error": "In our tests on 28 metals, its plasma frequencies missed the measured ones by 13% in the median and were mostly too high, most of all in the magnets Fe and FeSn, at 1.7 and 2.6 times the measured."}, "notes": ["BoltzTraP2 interpolated the bands from 150 irreducible k-points. The sums over the Fermi surface are at 300 K, without spin–orbit coupling. The plasma frequency is Drude's, unscreened. All electrons are taken to have one mean free path λ, which isn't calculated. Correlations that make electrons heavier are left out.", "These are the figures of the magnetic order that is given, and can change much with that order.", "The remaining notes are on the crystal's structure and ground state.", "r²SCAN puts the magnetic metals Cr, Fe and Co too low in energy beside many of their compounds, so one that has been made can seem unstable, most of all where that element is among its competing phases.", "r²SCAN can give a metal moments that are too large, or that the real one lacks, and can choose the wrong order."], "caution": "The crystal's structure or ground state is in some doubt; see the notes after the results.", "values": {"plasma_frequency_eV": 1.74, "rms_fermi_velocity_1e5_m_per_s": 1.71, "resistivity_times_mean_free_path_1e-16_ohm_m2": 29.7, "lowest_plasma_frequency_eV": 1.45, "highest_plasma_frequency_eV": 1.97, "resistivity_times_mean_free_path_along_best_axis_1e-16_ohm_m2": 23.7, "resistivity_times_mean_free_path_along_worst_axis_1e-16_ohm_m2": 40.2}, "structure": {"cell": {"a": 4.224, "b": 6.617, "c": 4.674}, "sites": [["Co", "4c", 0.1842, 0.25, 0], ["Co", "4d", 0.3343, 0.6003, 0.25], ["Si", "4d", 0.1878, 0.9401, 0.25]], "relaxed_in": "r²SCAN", "starting_structure": "a calculated one from the Alexandria database"}, "ground_state": {"method": "r²SCAN", "program": "dft", "energy_above_hull_meV_per_atom": 73, "magnetic_order": "antiferromagnetic"}, "notes_on_the_results": {"notes": ["The plasma frequency is 1.97 eV along c, 1.77 along b and 1.45 along a, with a root mean square of 1.74.", "The resistivity times λ is 23.7 × 10⁻¹⁶ Ω m² along c, 29.4 along b and 40.2 along a, with a harmonic mean of 29.7.", "The remaining notes are on the crystal's structure and ground state.", "The crystal's relaxation began in space group P6_3/mmc with 6 atoms in the primitive cell, and didn't keep that symmetry.", "Another structure of this formula, a measured one (COD 9009209) in space group Pnma, lies 69 meV per atom below the crystal.", "Against the structure on which the magnetic orders were first compared, the lowest one's relaxation strains the crystal by up to 5.3% and shifts atoms by up to 0.36 Å."]}, "run_times": {"this_property": ["r²SCAN single point with band energies, 4 runs (24 atoms, 480 k-points, spin-polarised): from 47 s (bands at 60 k-points) to 60 s (bands at 150 k-points) on 16 vCPUs (AMD EPYC), summing to 3.6 min.", "BoltzTraP2, band interpolation and Boltzmann transport, 2 runs (24 atoms, 20 bands): 6 s (60 irreducible k-points) and 6 s (150 irreducible k-points) on 4 vCPUs (Intel Xeon).", "Together these used 58 vCPU-minutes."]}}